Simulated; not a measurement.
{"formula": "La6Sb2PSe3", "space_group": "C2/m", "property": "orbital make-up of the electronic states", "method": {"name": "r²SCAN+rVV10, with Löwdin's projections of the states", "program": "our DFT code", "known_error": "In our tests on 61 crystals, our DFT code and VASP agreed within 0.05 eV on a centre and 1 point on a share nine times in ten, but another choice of orbitals often changes a share by 10 to 60% of itself, and typically moves a centre by 0.1 eV, or by 0.3 for an early metal's d and 0.7 for a metal's p."}, "notes": ["Our DFT code projects the states on free atoms' orbitals, made orthogonal by Löwdin's method, and our own script averages over energy, so counts and shares are approximate.", "A shell's centre is the mean energy of the middle 80% of its filled states, over all its element's atoms, and its marks are the means around their 10% and 90% points. Its count includes its share of the bonds, so a formally empty shell has one too.", "Energies are from the Fermi level, and states are counted down to −12 eV, or −17 for La 5d, Sb 5s, Sb 5p, P 3p and Se 4p. A shell may have gaps between its marks, so its centre is a mean and needn't be a level. Weight in a distant band can pull a mark far out, and the centre too.", "Densities of states are of both spins, and are converged to about 5%, except beside narrow peaks and in dips. Those at the Fermi level are averaged over about 0.1 eV, so beside a steep edge they take in its tail.", "The rest of the states lies in shells that aren't named, such as most elements' outer s, or in no orbital, as between the atoms. Most metals' empty p shells aren't projected on, so their neighbours' counts and shares take in part of that weight.", "The d shell of La is wide enough to take in part of the neighbours' states, so its weight in the filled states and at the Fermi level can be too high.", "The f shell of La is empty in the free atom, so its count is mixed in from other states, and its weight in the filled states and at the Fermi level depends much on the projection.", "These states are calculated without spin–orbit coupling, which would split Sb 5p and Se 4p."], "structure": {"cell": {"a": 19.174, "b": 4.403, "c": 8.828, "beta": 102.9}, "sites": [["La", "4i", 0.1603, 0, 0.0733], ["La", "4i", 0.1632, 0, 0.5903], ["La", "4i", 0.4972, 0, 0.2331], ["Sb", "4i", 0.3335, 0, 0.6658], ["P", "2a", 0, 0, 0], ["Se", "2c", 0, 0, 0.5], ["Se", "4i", 0.3311, 0, 0.1646]], "relaxed_in": "r²SCAN+rVV10", "starting_structure": "a calculated one from the Alexandria database"}, "values": {"filled_shells": {"La 5d": {"electrons_per_atom": 2.0, "centre_eV": null, "lower_mark_eV": null, "upper_mark_eV": -0.4}, "La 4f": {"electrons_per_atom": 0.2, "centre_eV": -2.2, "lower_mark_eV": -4.6, "upper_mark_eV": -0.2}, "Sb 5s": {"electrons_per_atom": 1.4, "centre_eV": -9.19, "lower_mark_eV": -9.4, "upper_mark_eV": -8.8}, "Sb 5p": {"electrons_per_atom": 3.7, "centre_eV": -2.33, "lower_mark_eV": -3.3, "upper_mark_eV": -1.8}, "P 3p": {"electrons_per_atom": 3.8, "centre_eV": -2.67, "lower_mark_eV": -3.3, "upper_mark_eV": -2.3}, "Se 4p": {"electrons_per_atom": 4.5, "centre_eV": -4.21, "lower_mark_eV": -4.7, "upper_mark_eV": -3.2}}, "states_at_the_fermi_level_per_eV_per_atom": 0.39, "mean_states_per_eV_per_atom_in_ranges_from_the_fermi_level": {"−1.5 to 0 eV": 0.17, "−0.3 to 0 eV": 0.37, "0 to 0.3 eV": 0.4, "0 to 1.5 eV": 0.87}, "shares_at_the_fermi_level_percent": {"La 5d": 74, "La 4f": 13, "Sb 5p": 4, "Se 4p": 3, "P 3p": 1, "the rest": 5}, "states_at_the_fermi_level_per_eV_per_atom_of_its_element": {"La 5d": 0.58, "La 4f": 0.1, "Sb 5s": 0.002, "Sb 5p": 0.09, "P 3p": 0.046, "Se 4p": 0.054}}, "ground_state": {"method": "r²SCAN+rVV10", "program": "our DFT code", "energy_above_hull_meV_per_atom": 25, "magnetic_order": "none"}, "notes_on_the_results": {"notes": ["Part of La 5d lies far down, among the s bands, which pull its lower mark down to −8.1 eV, and can pull its centre too, which comes out at −3.00 eV, so neither is given as a value.", "Within 1.5 eV of the Fermi level the density of states, per eV and atom and averaged over about 0.1 eV, is highest (2.78) at the upper end of that range. Within 1.5 eV of the Fermi level it is lowest (0.010) at −1.25 eV."]}, "run_times": {"this_property": ["Our DFT code, r²SCAN+rVV10 single point with density of states (12 atoms, 256 k-points, 1,800-point k-mesh for the density of states): 1.8 min on 16 vCPUs (AMD EPYC)."]}}